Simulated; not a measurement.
{"formula": "RbAg3Br6", "space_group": "P1", "property": "plasma frequency and Fermi velocity", "method": {"name": "r²SCAN+rVV10", "program": "The DFT code and BoltzTraP2 26.3.1", "known_error": "In our tests on 28 metals, its plasma frequencies missed the measured ones by 13% in the median and were mostly too high, most of all in the magnets Fe and FeSn, at 1.7 and 2.6 times the measured."}, "notes": ["BoltzTraP2 interpolated the bands from 8126 irreducible k-points. The sums over the Fermi surface are at 300 K, without spin–orbit coupling. The plasma frequency is Drude's, unscreened. All electrons are taken to have one mean free path λ, which isn't calculated. Correlations that make electrons heavier are left out."], "caution": "Some of these results are doubtful; see the notes after them.", "values": {"plasma_frequency_eV": 0.67, "rms_fermi_velocity_1e5_m_per_s": 2.03, "resistivity_times_mean_free_path_1e-16_ohm_m2": 254, "lowest_plasma_frequency_eV": 0.39, "highest_plasma_frequency_eV": 0.98, "resistivity_times_mean_free_path_along_best_axis_1e-16_ohm_m2": 137, "resistivity_times_mean_free_path_along_worst_axis_1e-16_ohm_m2": 595}, "structure": {"cell": {"a": 7.225, "b": 7.201, "c": 7.291, "alpha": 62.05, "beta": 64.69, "gamma": 66.12}, "sites": [["Rb", "1a", 0, 0, 0], ["Ag", "1a", 0.2987, 0.1968, 0.2591], ["Ag", "1a", 0.425, 0.445, 0.6654], ["Ag", "1a", 0.7915, 0.7043, 0.7377], ["Br", "1a", -0.0412, 1.0351, 0.4777], ["Br", "1a", 0.0245, 0.5381, 0.9878], ["Br", "1a", 0.1584, 0.4138, 0.5096], ["Br", "1a", 0.4804, 0.0258, 0.9572], ["Br", "1a", 0.5748, 0.4317, 0.0392], ["Br", "1a", 0.5762, 0.7898, 0.4884]], "relaxed_in": "r²SCAN+rVV10", "starting_structure": "a calculated one from the Alexandria database"}, "ground_state": {"method": "r²SCAN+rVV10", "program": "dft", "energy_above_hull_meV_per_atom": 47, "magnetic_order": "none"}, "notes_on_the_results": {"notes": ["The plasma frequency is 0.98 eV at 11° from [11−1], 0.48 at 17° from [1−11] and 0.39 at 12° from [011], with a root mean square of 0.67. On their own k-mesh, these sums have 0.12 states per eV and atom at the Fermi level.", "The resistivity times λ is 137 × 10⁻¹⁶ Ω m² at 11° from [11−1], 352 at 21° from [1−11] and 595 at 9° from [011], with a harmonic mean of 254.", "In this method it has few carriers, whose number rests on a slight overlap of the bands, so these figures are only rough.", "The remaining notes are on the crystal's structure and ground state.", "The crystal's relaxation moved far from the starting structure.", "The ground state's bands, in r²SCAN+rVV10, touch or overlap only slightly, and that functional can close a real gap."]}, "run_times": {"this_property": ["r²SCAN+rVV10 single point with band energies, 17 runs (10 atoms, 180 k-points): from 38 s (bands at 148 k-points) to 2.5 min (bands at 1,160 k-points) on 16 vCPUs (Intel Xeon), summing to 21 min.", "BoltzTraP2, band interpolation and Boltzmann transport, 4 runs (10 atoms, 3 bands): from 3 s (148 irreducible k-points) to 41 s (2,920 irreducible k-points) on 4 vCPUs (Intel Xeon), summing to 52 s.", "BoltzTraP2, band interpolation and Boltzmann transport (10 atoms, 3 bands, 8,126 irreducible k-points): 2.4 min on 32 vCPUs (Intel Xeon).", "Together these used 6.9 vCPU-hours."]}}